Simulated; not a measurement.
{"formula": "TlTaS3", "space_group": "Pnma", "property": "point defect", "of": {"defect": "Cl on S's site", "site": ["S", "4c", 0.2461, 0.25, 0.7875]}, "method": {"name": "HSE06 supercell at one k-point, with the atoms held where r²SCAN left them after a search in PBEsol, and corrected for its size", "program": "VASP 6.6.1, with our DFT code for the band gap and the permittivities, and pydefect 0.10.1 for the correction"}, "notes": ["Only the nearest neighbours are listed, so longer bonds may be left out.", "A shallow level's depth isn't the hybrid's own, since the model takes its mass and permittivity from the study in r²SCAN."], "caution": "Some of these results are doubtful; see the notes after them.", "structure": {"cell": {"a": 9.34, "b": 3.519, "c": 14.456}, "sites": [["Tl", "4c", 0.0253, 0.25, 0.1726], ["Ta", "4c", 0.3389, 0.25, 0.9305], ["S", "4c", 0.2461, 0.25, 0.7875], ["S", "4c", 0.3082, 0.25, 0.5], ["S", "4c", 0.479, 0.25, 0.0982]], "relaxed_in": "r²SCAN", "starting_structure": "a measured one from the Crystallography Open Database"}, "values": {"host_band_gap_eV": 1.09, "stable_charges": [1, 0], "transition_levels": [{"charges": "+1/0", "above_valence_band_eV": 1.09, "below_conduction_band_eV": 0.0, "kind": "shallow donor"}]}, "ground_state": {"method": "r²SCAN", "program": "our DFT code", "energy_above_hull_meV_per_atom": 0, "magnetic_order": "none"}, "notes_on_the_results": {"notes": ["Charges from +1 to −1 were calculated, in a supercell of 60 atoms whose images lie 10.0 Å apart. There, at one mean-value k-point, away from Γ, VASP relaxed eleven defect structures with PBEsol, and then, with r²SCAN, the best at each charge that the defect held. A relaxation stops, often at its first step in the second functional, once it is predicted to gain under 4 meV more in the first or 8 meV in the second, and that gain is counted. One that runs out of steps may have up to 50 meV left. The size correction (after Kumagai and Oba) uses a static permittivity of 20 to over 200 by axis. Of three sites it is on the one that is lowest at a charge of +1, by 0.30 and 0.37 eV in PBEsol. Its other charges were started only there, and on another site its levels may differ.", "VASP then ran HSE06 on two of the defect's structures and on the perfect cell, with the atoms held. Those are the states that were stable in r²SCAN or might become so, and the hybrid hasn't tested any other charge. The valence-band top is the perfect cell's highest level, moved by r²SCAN's step from its k-point to the true top, and the gap of 1.1 eV is HSE06's by our DFT code. These values leave out spin–orbit coupling, which hardly changes the ground state's gap.", "As the Fermi level rises through the gap, the defect's charge goes from +1 to 0. (+1/0) is shallow: no deeper state of its electron was found, and a hydrogen-like model with a calculated band mass of 0.73 free-electron masses binds it by under 0.01 eV. No negative state was found to be stable in the gap.", "Counting from the valence-band top, the study from r²SCAN's energies, in the same gap, has (+1/0) shallow, under 0.01 eV from the conduction-band bottom by a hydrogen-like model.", "At a charge of +1, it has 1 Ta at 2.43 Å, where S had 1 Ta at 2.24 Å.", "At a charge of −1 the extra electrons spread widely from each of the search's usual starting structures that settled in PBEsol, whose conduction band lies too low. So three distorted starting structures were relaxed again at a k-point where that band lies 0.23 eV higher. None gave a settled structure with those electrons localised in the gap. A DX centre isn't ruled out.", "The remaining notes are on the crystal's structure and ground state.", "Without spin–orbit coupling, a narrow gap in r²SCAN of a compound of Sb, Te, Hg or Tl can be too wide as well as too narrow."], "on_the_method": {"known_error": "Twenty donors' levels were 0.13 eV from measured ones on average, but the eight deeper than 0.1 eV were 0.3 off and the worst 1.2."}}, "run_times": {"this_property": ["Our DFT code, r²SCAN single point (20 atoms, 20 k-points): 9 s on 4 vCPUs (AMD EPYC).", "Our DFT code, r²SCAN single point (20 atoms, 84 k-points): 19 s on 4 vCPUs (AMD EPYC).", "Our DFT code, HSE06 single point with band energies (20 atoms, 32 k-points, bands at 3 k-points): 2.1 min on 32 vCPUs (AMD EPYC).", "Our DFT code, HSE06 single point (20 atoms, 32 k-points): 93 s on 32 vCPUs (AMD EPYC).", "Our DFT code, r²SCAN single point with band energies (20 atoms, 48 k-points, bands at 4 k-points): 17 s on 4 vCPUs (AMD EPYC).", "Our DFT code, r²SCAN DFPT Γ-point phonons, permittivity and Born charges with their ground state (20 atoms, 84 k-points, 384-point k-mesh for the density and further k-points of its own for the field's response): 4.6 min on 16 vCPUs (AMD EPYC).", "Our DFT code, r²SCAN DFPT Γ-point phonons with their ground state (20 atoms, 330 k-points): 4.2 min on 16 vCPUs (AMD EPYC).", "pydefect, finite-size charge corrections, 12 runs: 3 to 4 s each on 4 vCPUs, summing to 44 s.", "Its runs, timed or not, include those on the perfect crystal, and the semilocal search for the defect's structures."]}}